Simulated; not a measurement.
{"formula": "Na2B29", "space_group": "Imm2", "property": "relaxed structure and formation energy", "method": {"name": "r²SCAN", "program": "dft", "known_error": "On alloys and other crystals with few anions or none in our tests, it missed measured formation enthalpies by 0.05 eV per atom and volumes by 1.5% on average. Its competing phases and elements may have used one too. Put on one zero, their energies agreed within 0.13 meV per atom in nine of ten, but about one magnetic run in fifty ended in another state."}, "notes": ["The hull is built from a list of measured and predicted phases of these elements, in the same method. Most of those were relaxed by a learned potential and then loosely by DFT, which in a few left the potential's cell as it was.", "The states at the Fermi level are averaged over about 0.1 eV.", "A label such as Na1 counts that element's sites, in the structure's order.", "The formation energy is relative to bcc Na and α-rhombohedral B.", "Our list of phases has no other structure of this formula, so none was compared."], "structure": {"cell": {"a": 5.809, "b": 10.323, "c": 8.309}, "sites": [["Na", "2a", 0, 0, 0], ["Na", "2b", 0, 0.5, 0.3045], ["B", "2a", 0, 0, 0.4158], ["B", "4d", 0, 0.0838, 0.7005], ["B", "4d", 0, 0.1013, 0.2719], ["B", "4d", 0, 0.1536, 0.5022], ["B", "4d", 0, 0.3463, 0.8242], ["B", "4d", 0, 0.3712, 0.0269], ["B", "4d", 0, 0.416, 0.6234], ["B", "8e", 0.1603, 0.3033, 0.4958], ["B", "8e", 0.1616, 0.1964, 0.8241], ["B", "8e", 0.2471, 0.169, 0.6201], ["B", "8e", 0.2467, 0.3293, 0.7002]], "relaxed_in": "r²SCAN", "before_relaxation": {"source": "a measured one from the Crystallography Open Database", "space_group": "Cm", "cell": {"a": 10.202, "b": 10.403, "c": 5.874, "beta": 124.98}, "sites": [["Na", "2a", 0, 0, 0], ["Na", "2a", 0.1852, 0, 0.688], ["B", "2a", 0.5839, 0, 0.0478], ["B", "4b", 0.0015, 0.1984, 0.6604], ["B", "4b", 0.1692, 0.1946, 0.0071], ["B", "4b", 0.1718, 0.1984, 0.3297], ["B", "4b", 0.1773, 0.3465, 0.1802], ["B", "4b", 0.2203, 0.3973, 0.7172], ["B", "4b", 0.295, 0.3288, 0.5449], ["B", "4b", 0.2959, 0.0817, 0.2958], ["B", "4b", 0.2973, 0.3328, 0.0472], ["B", "4b", 0.3707, 0.1703, 0.1226], ["B", "4b", 0.3763, 0.4143, 0.3762], ["B", "4b", 0.3807, 0.171, 0.6286], ["B", "4b", 0.4459, 0.1057, 0.9498], ["B", "4b", 0.4963, 0.1558, 0.5002], ["B", "4b", 0.4977, 0.3032, 0.3336]]}}, "values": {"formation_energy_eV_per_atom": -0.018, "energy_above_hull_meV_per_atom": 60, "cohesive_energy_eV_per_atom": 5.88, "band_gap_eV": 0.0, "states_at_fermi_level_per_eV_per_atom": 0.1, "unenhanced_sommerfeld_coefficient_mJ_per_K2_per_mol_of_atoms": 0.23, "density_g_per_cm3": 2.4, "volume_Å3_per_atom": 8.04, "magnetic_order": "none", "dimensions_of_bonding": 3, "is_polar": true, "nearest_neighbours_Å": {"B–B": 1.59, "Na–B": 2.49}, "neighbours": {"Na1": "16 B at 2.49 to 2.84 Å and 2 Na at 3.33 Å [4 more B at 3.20 Å]", "Na2": "20 B at 2.66 to 3.15 Å and 2 Na at 3.33 Å", "B1": "4 B (2 at 1.59 and 2 at 1.74 Å)", "B2, B7 and B11": "6 B at 1.73 to 1.83 Å and 1 Na at 2.63 to 2.84 Å", "B3": "5 B (3 at 1.59 to 1.74 and 2 at 1.99 to 2.09 Å) and 1 Na at 2.49 Å", "B4": "7 B at 1.74 to 1.99 Å", "B5": "6 B at 1.70 to 1.82 Å", "B6": "3 B (1 at 1.70 and 2 at 1.71 Å) and 1 Na at 2.66 Å", "B8 and B9": "6 B at 1.76 to 1.88 Å and 2 Na at 2.67 to 2.83 Å", "B10": "6 B at 1.71 to 1.81 Å and 1 Na at 2.75 Å"}, "lowest_mixture_of_other_formulas": [{"formula": "NaB15", "space_group": "I2_12_12_1", "share_of_atoms": 0.97, "formation_energy_eV_per_atom": -0.078, "structure_is_from": "OQMD"}, {"formula": "Na3B20", "space_group": "Cmmm", "share_of_atoms": 0.03, "formation_energy_eV_per_atom": -0.097, "structure_is_from": "the Materials Project"}], "energy_above_that_mixture_meV_per_atom": 60}, "measured": ["The calculation began from the structure of COD 1510869 (Albert et al., Chemistry - A European Journal, 2000, doi:10.1002/1521-3765(20000717)6:14<2531::AID-CHEM2531>3.0.CO;2-2).", "Measured on Na2B29 (Cm): volume 8.24 Å³/atom (diffraction)."], "notes_on_the_results": {"notes": ["DFT reaches this structure both by itself and after a learned potential has taken the relaxation's first steps. No distortion of lower symmetry was looked for, except any that an order of spins or orbitals brings, so the crystal may be unstable against one.", "The crystal's relaxation began in space group Cm with 31 atoms in the primitive cell, and ended within 0.03 Å of the higher symmetry of space group Imm2.", "The relaxed crystal is itself among the listed phases, one from the Materials Project, and the Materials Project or the COD lists a sample in that entry's space group, which needn't be the relaxed crystal's.", "No moments survive from a start with parallel spins."]}, "run_times": {"relaxation_and_ground_state": ["The learned potential PET-MAD, first guess at the structure, which DFT may not use (31 atoms): 13 s on 4 vCPUs (AMD EPYC).", "r²SCAN single point, 4 runs (31 atoms): from 9 s (144 k-points, light settings) to 16 s (144 k-points, spin-polarised, light settings) on 16 vCPUs (AMD EPYC), summing to 47 s.", "r²SCAN relaxation, 4 runs (31 atoms): from 30 s (168 k-points, 11 steps) to 32 s (75 k-points, spin-polarised, 10 steps) on 16 vCPUs (AMD EPYC), summing to 2.0 min.", "r²SCAN single point with band energies (31 atoms, 180 k-points, bands at 266 k-points): 34 s on 16 vCPUs (AMD EPYC).", "Together these used 55 vCPU-minutes."]}}